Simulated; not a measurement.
{"series": "Capture at the levels of B_N in bulk hexagonal BN", "what_changes": "the charge", "about": "These values are gathered from the members' own records, and the series may have further members that aren't given here. A pair of members is compared in the methods that have both. The methods disagree on it if two put it in opposite orders, each by more than any stated margin, and it's otherwise too close to tell if one is within that margin. Signs are counted likewise. A percentage is null where the mean size is within the margin. Agreement between methods doesn't show that they're right.", "quantities": [{"quantity": "the level above the valence band, in eV", "methods_and_checks": ["DFT, in supercells of 120 to 224 sites, with the screened hybrid HSE06, r²SCAN with 1/ε∞ of exact exchange (DD-r²SCAN), the middle-range hybrid HISS and plain r²SCAN. Each has its own band edges and its own curves, along the line between the two charges' minima. A small v is a vacancy. HSE06's levels passed their lab check, missing 55 measured ones, mostly in Si, Ge and GaN, by 0.13 eV on average (10% of the gap), while HISS's and r²SCAN's failed it. HSE06's differences within a host missed by 0.14 eV, nearly their own mean size, its only three in oxides were about 0.4 eV too shallow, and no gate oxide or silicon nitride was checked."], "members": [{"member": "(+1/0)", "note": "Its own record has further notes.", "HSE06": 0.58, "DD-r²SCAN": 1.05, "HISS": 0.7, "r²SCAN": 0.26}, {"member": "(0/-1)", "HSE06": 3.37, "DD-r²SCAN": 3.94, "HISS": 3.91, "r²SCAN": 2.74}, {"member": "(-1/-2)", "note": "Its own record has further notes.", "HSE06": 4.64, "DD-r²SCAN": 5.44, "HISS": 5.38, "r²SCAN": 4.08}], "agreement": {"margin": 0.03, "all methods": {"on_each_member's_sign": {"agree": 3, "disagree": 0}, "on_each_pair's_order": {"agree": 3, "disagree": 0}}, "DD-r²SCAN against HSE06": {"on_each_member's_sign": {"agree": 3, "disagree": 0}, "on_each_pair's_order": {"agree": 3, "disagree": 0}, "mean_difference": 0.613, "mean_absolute_difference_as_percent_of_the_mean_size": 21.4, "mean_absolute_difference_in_changes_between_members_as_percent_of_their_mean_size": 8.1}, "HISS against HSE06": {"on_each_member's_sign": {"agree": 3, "disagree": 0}, "on_each_pair's_order": {"agree": 3, "disagree": 0}, "mean_difference": 0.467, "mean_absolute_difference_as_percent_of_the_mean_size": 16.3, "mean_absolute_difference_in_changes_between_members_as_percent_of_their_mean_size": 15.3}, "r²SCAN against HSE06": {"on_each_member's_sign": {"agree": 3, "disagree": 0}, "on_each_pair's_order": {"agree": 3, "disagree": 0}, "mean_difference": -0.503, "mean_absolute_difference_as_percent_of_the_mean_size": 17.6, "mean_absolute_difference_in_changes_between_members_as_percent_of_their_mean_size": 7.6}}}, {"quantity": "the mean of the two charges' relaxation energies, in eV", "methods_and_checks": ["DFT, in supercells of 120 to 224 sites, with the screened hybrid HSE06, r²SCAN with 1/ε∞ of exact exchange (DD-r²SCAN), the middle-range hybrid HISS and plain r²SCAN. Each has its own band edges and its own curves, along the line between the two charges' minima. A small v is a vacancy. These missed their lab check: 20 in HSE06, mostly in GaN, were too large by 0.17 eV on average (53% of their mean), as an offset and not a factor, though changes within a host were good to 28%."], "members": [{"member": "(+1/0)", "note": "Its own record has further notes. r²SCAN's rests on an extended curve.", "HSE06": 1.07, "DD-r²SCAN": 1.17, "HISS": 1.23, "r²SCAN": 0.95}, {"member": "(0/-1)", "HSE06": 0.39, "DD-r²SCAN": 0.4, "HISS": 0.4, "r²SCAN": 0.38}, {"member": "(-1/-2)", "note": "Its own record has further notes.", "HSE06": 1.04, "DD-r²SCAN": 1.1, "HISS": 1.14, "r²SCAN": 0.97}], "agreement": {"margin": 0.03, "all methods": {"on_each_member's_sign": {"agree": 3, "disagree": 0}, "on_each_pair's_order": {"agree": 2, "disagree": 0}}, "DD-r²SCAN against HSE06": {"on_each_member's_sign": {"agree": 3, "disagree": 0}, "on_each_pair's_order": {"agree": 2, "disagree": 0}, "mean_difference": 0.0567, "mean_absolute_difference_as_percent_of_the_mean_size": 6.8, "mean_absolute_difference_in_changes_between_members_as_percent_of_their_mean_size": 13.2}, "HISS against HSE06": {"on_each_member's_sign": {"agree": 3, "disagree": 0}, "on_each_pair's_order": {"agree": 2, "disagree": 0}, "mean_difference": 0.09, "mean_absolute_difference_as_percent_of_the_mean_size": 10.8, "mean_absolute_difference_in_changes_between_members_as_percent_of_their_mean_size": 22.1}, "r²SCAN against HSE06": {"on_each_member's_sign": {"agree": 3, "disagree": 0}, "on_each_pair's_order": {"agree": 2, "disagree": 0}, "mean_difference": -0.0667, "mean_absolute_difference_as_percent_of_the_mean_size": 8.0, "mean_absolute_difference_in_changes_between_members_as_percent_of_their_mean_size": 16.2}}}, {"quantity": "the classical barrier to capturing an electron, in eV, where the level is in the gap and the curves give one under 2.5", "methods_and_checks": ["DFT, in supercells of 120 to 224 sites, with the screened hybrid HSE06, r²SCAN with 1/ε∞ of exact exchange (DD-r²SCAN), the middle-range hybrid HISS and plain r²SCAN. Each has its own band edges and its own curves, along the line between the two charges' minima. A small v is a vacancy. These missed their lab check: half of 16 in HSE06 were 0.12 to 2.3 eV where the measured activation energy is under 0.09, so a high one doesn't show that the real capture is slow."], "members": [{"member": "(+1/0)", "note": "Its own record has further notes. HSE06's is over 2.5."}, {"member": "(0/-1)", "note": "HSE06's is over 2.5."}, {"member": "(-1/-2)", "note": "Its own record has further notes.", "HSE06": 0.0, "HISS": 0.0, "r²SCAN": 0.02}]}]}